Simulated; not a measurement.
{"formula": "KNaAgPS4", "space_group": "I-4", "property": "refractive index and optical absorption", "method": {"name": "r²SCAN by independent particles, moved to HSE06's gap, without excitons, local fields, phonons or spin–orbit coupling", "program": "dft", "known_error": "In our tests on 54 crystals with direct gaps over 1.2 eV, it missed the refractive index measured below the gap by 3% on average, while Abbe numbers were about a quarter too high, and absorption near the edge was often only half the measured."}, "notes": ["The onsets share the error of HSE06's gap. In our tests on 80 compounds of Cu or Ag, HSE06 missed the measured gap by 0.35 eV on average, and was usually too narrow.", "Coordinates of k are in the reciprocal axes of the conventional cell.", "The remaining notes are on the crystal's structure and ground state.", "r²SCAN puts Cu's and Ag's filled d levels too high, so such a compound's gap is typically 0.6 to 1.1 eV too narrow, and can close."], "structure": {"cell": {"a": 6.842, "c": 8.102}, "sites": [["K", "2a", 0, 0, 0], ["Na", "2c", 0, 0.5, 0.25], ["Ag", "2d", 0, 0.5, 0.75], ["P", "2b", 0, 0, 0.5], ["S", "8g", 0.1648, 0.1878, 0.6409]], "relaxed_in": "r²SCAN", "starting_structure": "a calculated one from the Open Quantum Materials Database"}, "values": {"refractive_index_at_long_wavelengths": 2.1, "electronic_permittivity": 4.42, "refractive_index_at_589_nm": 2.18, "refractive_index_at_589_nm_by_polarisation": {"across c": 2.21, "along c": 2.12}, "birefringence_at_long_wavelengths": 0.081, "birefringence_at_589_nm": 0.089, "abbe_number": 18, "onset_of_direct_absorption_at_1_per_μm_eV": 3.68, "onset_above_band_gap_eV": 0.47, "onset_of_direct_absorption_at_10_per_μm_eV": 4.39, "direct_absorption_at_589_nm_per_μm": 0, "efficiency_of_an_ideal_solar_cell_0.5_μm_thick_by_direct_absorption_percent": 1.0}, "ground_state": {"method": "r²SCAN", "program": "dft", "energy_above_hull_meV_per_atom": 0, "magnetic_order": "none"}, "notes_on_the_results": {"notes": ["Every transition is moved up by 0.76 eV, which makes the least direct gap 3.24 eV, as in HSE06. The band gap in HSE06 is 3.21 eV, and without phonons nothing is absorbed between the two.", "The transition across r²SCAN's least direct gap, at the zone-boundary point k = (0, 0, 1), is forbidden or nearly so: its Kane energy 2|p|²/m is under 0.01 eV. The first transition at that point whose mean Kane energy is 1 eV or more lies 1.57 eV higher.", "Direct absorption that is under 1 per μm, but can still matter in a thick piece, begins at the least direct gap of 3.24 eV.", "Some polarisation reaches 1 per μm at 3.61 eV, and at 3.85 eV all of them do, a spread of 0.24 eV. By axis, it is first reached at 3.61 eV across c and 3.85 eV along c.", "Up to 10 eV, the mean ε₂, smoothed by 0.1 eV, has peaks of 6.3 at 5.8 eV, 6.2 at 6.3 eV and 6.4 at 9.1 eV."]}, "run_times": {"this_property": ["HSE06 single point with band energies (8 atoms, 4×4×4 k-mesh, bands at 1 k-point): 18 s on 16 vCPUs (AMD EPYC).", "r²SCAN single point with independent-particle optics (8 atoms, 96 k-points, 48-point k-mesh for the optics, 69 bands, k·p interpolation between the k-points): 25 s on 4 vCPUs (AMD EPYC).", "r²SCAN single point with independent-particle optics (8 atoms, 96 k-points, 1 k-point for the optics, 15 empty bands): 11 s on 4 vCPUs (AMD EPYC).", "Together these used 7.2 vCPU-minutes."]}}